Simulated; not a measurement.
{"formula": "Ba4BiAsO", "space_group": "I4mm", "property": "Pockels effect", "method": {"name": "r²SCAN perturbation theory for χ⁽²⁾, the Raman tensors and the Born charges, and r²SCAN+rVV10 finite displacements for the vibrations at Γ, in a clamped cell at 0 K and at low optical frequency", "program": "The DFT code, with our own scripts for combining those by Veithen, Gonze and Ghosez's formula", "known_error": "In our tests on three crystals whose gaps in r²SCAN are under 1.5 eV, CdSe's r was 0.9 times the measured one, GaAs's 1.4 times, and CuCl's had the wrong sign."}, "notes": ["r is in Voigt's notation, with x, y and z along a, b and c. Symmetry gives the entries that aren't listed, and all change sign in the inverted crystal.", "Each largest value is over all polarisations of the light and directions of the field. The field's sense, which isn't given, is the one that makes r positive, and its parts' signs follow that.", "A field E changes the refractive index n by −n³rE/2.", "If spin–orbit coupling, which this response leaves out, makes the real gap narrower than r²SCAN's is without it, the electrons' response is probably larger, and if it closes or inverts the gap these values don't hold.", "Where a cation has a lone pair, as Pb, Bi and Sn can, r²SCAN can greatly overstate the polar distortion, as it did in PbTiO₃ and Sn₂P₂S₆.", "The tests that give the known error had no compound of Bi.", "The remaining notes are on the crystal's structure and ground state.", "The ground state's two gaps alone don't show whether spin–orbit coupling has inverted the bands.", "Without spin–orbit coupling, the gap in r²SCAN+rVV10 of a compound of Pb, Bi or Po can be far wider than the real one, as it is in PbTe and Bi₂Te₃.", "With spin–orbit coupling a gap in r²SCAN+rVV10 is usually too narrow, unless the bands are inverted, so it needn't be nearer the real one than the gap without."], "structure": {"cell": {"a": 5.169, "c": 18.385}, "sites": [["Ba", "2a", 0, 0, 0], ["Ba", "2a", 0, 0, 0.3566], ["Ba", "4b", 0, 0.5, 0.1608], ["Bi", "2a", 0, 0, 0.8048], ["As", "2a", 0, 0, 0.5341], ["O", "2a", 0, 0, 0.1395]], "relaxed_in": "r²SCAN+rVV10", "starting_structure": "a calculated one, made by putting other elements into a structure from the Materials Project or the Crystallography Open Database and relaxing it with the learned potential PET-OMat"}, "values": {"largest_r_pm_per_V": 5.23, "largest_n3r_pm_per_V": 115, "largest_n3r_over_the_permittivity_along_the_field_pm_per_V": 7.12, "of_the_largest_r": {"light_polarised": "along c", "field": "along c", "electrons_part_pm_per_V": 2.83, "ions_part_pm_per_V": 2.39, "clamped_permittivity_along_the_field": 16.2, "vibrations_that_give_most": [{"frequency_cm-1": 268, "part_pm_per_V": 0.81, "kinetic_energy": "94% on O"}, {"frequency_cm-1": 121, "part_pm_per_V": 0.58, "kinetic_energy": "74% on Ba and 25% on As"}, {"frequency_cm-1": 137, "part_pm_per_V": 0.44, "kinetic_energy": "63% on As and 36% on Ba"}]}, "r_pm_per_V": {"r33": -5.23, "r51": 4.16, "r13": 3.33}, "electrons_parts_pm_per_V": {"r33": -2.83, "r51": 1.03, "r13": 0.97}, "ions_parts_pm_per_V": {"r33": -2.39, "r51": 3.13, "r13": 2.36}, "refractive_indices_for_light_polarised": {"across c": 2.885, "along c": 2.804}}, "ground_state": {"method": "r²SCAN+rVV10", "program": "dft", "energy_above_hull_meV_per_atom": 0, "magnetic_order": "none"}, "notes_on_the_results": {"notes": ["The electrons' response keeps r²SCAN's own gap, which is about 0.9 eV on its k-mesh, though a mesh can miss the band edges. The cell is clamped, as above its acoustic resonances, so the part that a piezoelectric strain adds is left out.", "The product n³r is largest for about the same light and field as r.", "The ratio of n³r to the clamped permittivity along the field is largest for about the same light and field as r."]}, "run_times": {"this_property": ["r²SCAN DFPT Raman tensors and χ⁽²⁾ with their ground state (7 atoms, 5×5×5 k-mesh, 12×12×12 k-mesh for the density and further k-points of its own for the field's response): 8.8 min on 16 vCPUs (Intel Xeon).", "r²SCAN+rVV10 finite-difference Γ-point phonons with their ground state (7 atoms, 100 k-points): 31 s on 16 vCPUs (AMD EPYC 9R45).", "r²SCAN DFPT permittivity and Born charges with their ground state (7 atoms, 100 k-points, 600-point k-mesh for the density and further k-points of its own for the field's response): 81 s on 16 vCPUs (Intel Xeon Platinum 8175M).", "Together these used 2.8 vCPU-hours."]}}